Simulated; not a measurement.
{"property": "XPS core-level shifts at a defect", "host": "zinc-blende ZnS", "formula": "ZnS", "space_group": "F-43m", "defect": "a vacancy of S next to a vacancy of S", "symbol": "v_S–v_S(0)", "charge": 0, "series": ["Core-level shifts of the host's atoms around native defects in zinc-blende ZnS"], "method": "Every value is calculated by DFT, and not measured, in the plane-wave PAW program VASP 6.6.1. The cell has 216 sites, on a lattice from r²SCAN in our DFT code, with one mean-value k-point, a cutoff of 320 eV, a finer grid for the density than usual and the PAW files S_GW and Zn. The start is the lowest state of this charge in an earlier search of many sites, shapes and spins, in r²SCAN and HSE06. Its relaxation is in the meta-GGA r²SCAN, as a closed shell. That state's bonds, charges and core levels are used to choose at most three atoms, within 5.5 Å of the defect. On that structure, r²SCAN, the screened hybrid HSE06 and the GGA PBEsol give each one's binding energy as the difference of two total energies (ΔSCF), without and with a whole core hole. Its electron leaves the cell, the valence electrons relax, and the atoms and the other core electrons are held. The hole has no spin, and there is no spin–orbit coupling. Such an energy holds a constant of the PAW file, so only its shift is given, from a reference in the same supercell. Our own code aligns each cell with the perfect one by its far atoms' core levels, and takes out the potential of a charged defect's images, as Kumagai and Oba's point charges (Phys. Rev. B 89, 195205) in the crystal's calculated static permittivity. Bader charges are from critic2, with the smooth valence density summed in the whole density's basins, so they can differ from all-electron ones. The warm-ups start from neutral atoms' density, which in a charged cell draws a harmless warning from VASP's mixer (BRMIX).", "definitions": "A positive shift is to a higher binding energy. It's that between two peaks of one sample, with one Fermi level, in the limit of few defects. A defect that moves the Fermi level also moves all the peaks together, which isn't counted. A charged defect's own potential is counted, with no screening by free carriers or by a nearby defect of the other sign. The initial-state part is from the Kohn–Sham core level in the ground state, and the screening part is the rest, which is negative where the electrons screen the hole better than at the reference. The final state is the one that an SCF with a closed shell reached, and there are no satellites, widths or intensities. Few atoms lie beside a dilute defect, so a shift doesn't show that its peak could be seen. A small v is a vacancy.", "lab_check": "This method missed its lab check, whose mark was a mean miss of 25%. On 36 shifts of a host's atom with one or two known bonds changed, r²SCAN's mean miss was 0.63 eV, or 56% of the measured shifts' mean size (59% in HSE06 and 52% in PBEsol). Of the 34 that were measured at 0.3 eV or more, it gave 33 the right sign and 1 almost no shift, but it gave the smaller shift of Si–H in silicon the wrong sign. All are lines of O, C, Si, Ge or As, so no metal's line was checked, and none was measured at a lone defect in a bulk crystal. They are of the same bond at a surface, at an interface or in a film, where its strain, screening and charge differ. Our shift was too large in 13 of the 14 where our defect was charged (mostly O–H), and too small in 15 of the 22 where it was neutral. On 6 shifts between two forms of a guest, mostly in heavily doped or implanted samples, r²SCAN's mean miss was 2.55 eV (89%), with every sign right. Most of that miss is from two shifts in SiO₂ between forms of opposite charge, which it made about 2.5 times too large.", "known_error": "In our tests in r²SCAN, a cell about twice as large moved 35 shifts at 16 charged defects by a mean 0.02 eV (1.5% of their mean size) and at most 0.08, and 12 shifts at 6 neutral ones by a mean 0.04 eV (6%) and at most 0.15, at a deep defect in silicon. A cutoff of 600 eV with harder PAW files for the light elements moved 20 shifts by a mean 0.01 eV (0.7%). Like atoms' core levels in the perfect cells differ by up to 0.04 eV, and mostly by under 0.01, so a shift of under 0.1 eV means little. Searching 61 defects again, with three times the random moves, found a lower state at 7 of their 183 stable charges (4%).", "notes": ["In our tests on a few gas molecules, the frozen core of this PAW file for S made S 2p shifts about 6% larger than all-electron ΔSCF's in PySCF."], "lines": [{"line": "Zn 2p", "atom": "Zn1", "which": "part of the defect itself, on no site of Zn's own or sharing one", "neighbours_in_r²SCAN": "2 S at 2.41 to 2.47 Å and 2 Zn at 2.64 to 2.86 Å", "Bader_charge_in_r²SCAN_e": 0.38, "against": "the line of Zn in the perfect crystal", "shift_eV": {"r²SCAN": 0.3, "HSE06": 0.36, "PBEsol": 0.22}, "agreement_between_methods": "The three methods agree on the sign. They span 0.14 eV, or 48% of their mean size.", "parts_in_r²SCAN_eV": {"initial_state": 0.43, "screening": -0.13}, "alignment_and_images_included_in_r²SCAN_eV": -0.08, "reference_sites_in_r²SCAN": [{"neighbours": "4 S at 2.33 Å", "Bader_charge_e": 0.94}]}, {"line": "S 2p", "atom": "S18", "which": "of the S at and around the defect, the one with the largest initial-state shift, which is on or near a site of its own, 3.8 Å from the nearest part of the defect", "neighbours_in_r²SCAN": "4 Zn at 2.27 to 2.37 Å", "Bader_charge_in_r²SCAN_e": -0.93, "against": "the line of S in the perfect crystal", "shift_eV": {"r²SCAN": 0.21, "HSE06": 0.22, "PBEsol": 0.19}, "agreement_between_methods": "The three methods agree on the sign. They span 0.03 eV, or 15% of their mean size.", "parts_in_r²SCAN_eV": {"initial_state": 0.24, "screening": -0.03}, "alignment_and_images_included_in_r²SCAN_eV": -0.08, "reference_sites_in_r²SCAN": [{"neighbours": "4 Zn at 2.33 Å", "Bader_charge_e": -0.94}]}, {"line": "Zn 2p", "atom": "Zn9", "which": "of the Zn at and around the defect, the one with the largest initial-state shift, which is on or near a site of its own, 2.7 Å from the nearest part of the defect", "neighbours_in_r²SCAN": "3 S at 2.26 to 2.27 Å", "Bader_charge_in_r²SCAN_e": 0.88, "against": "the line of Zn in the perfect crystal", "shift_eV": {"r²SCAN": 0.54, "HSE06": 0.59, "PBEsol": 0.48}, "agreement_between_methods": "The three methods agree on the sign. They span 0.11 eV, or 20% of their mean size.", "parts_in_r²SCAN_eV": {"initial_state": 0.59, "screening": -0.05}, "alignment_and_images_included_in_r²SCAN_eV": -0.08, "reference_sites_in_r²SCAN": [{"neighbours": "4 S at 2.33 Å", "Bader_charge_e": 0.94}]}], "structure_in_r²SCAN": {"shape": "One Zn lies between the sites, with 2 S at 2.41 to 2.47 Å and 2 Zn at 2.64 to 2.86 Å. A 4-fold site of S is empty, 3.14 Å from the Zn. A 4-fold site of S is empty, 1.50 Å from the Zn. A 4-fold site of Zn is empty, 1.02 Å from the Zn. Of the host's other atoms, these have drawn together: Zn–Zn from 3.81 to 2.86 Å, Zn–Zn from 3.81 to 2.81 Å and Zn–Zn from 3.81 to 2.83 Å.", "largest_force_eV_per_Å": 0.03, "triplet_above_the_closed_shell_at_this_structure_and_k_point_eV": 2.29, "nearest_and_most_shifted_atoms": {"columns": "atom, x, y and z (Å from the defect's middle), Bader charge (e), and initial-state shift (eV; S 2p and Zn 2p) from its own site in the perfect crystal, or for one of the defect's own atoms from its reference", "rows": ["Zn1 0.557 0.458 -0.600 +0.38 +0.43", "Zn2 -1.678 -0.622 2.661 +0.62 +0.15", "Zn3 -1.717 -2.601 0.635 +0.65 +0.12", "Zn4 0.299 -2.616 2.663 +0.67 +0.10", "Zn5 -1.678 -0.017 -2.313 +0.76 +0.24", "S6 1.890 1.139 1.366 -0.95 +0.00", "Zn7 0.608 2.374 -2.420 +0.74 +0.36", "S8 1.975 -1.409 -1.143 -0.95 -0.06", "Zn9 -2.166 2.705 0.417 +0.88 +0.59", "Zn10 3.412 -0.180 -2.515 +0.93 -0.01", "S11 -3.089 -1.436 -1.022 -0.93 +0.05", "Zn12 3.374 2.518 0.197 +0.93 +0.00", "S13 -3.190 1.060 1.580 -0.93 +0.16", "S14 1.928 -1.520 4.114 -0.93 -0.07", "S15 1.926 -4.075 1.571 -0.94 -0.07", "S16 -0.661 1.067 4.123 -0.94 -0.07", "S17 -0.655 -4.172 4.220 -0.94 -0.15", "S18 -3.319 3.888 -1.144 -0.93 +0.24", "S19 -0.617 3.912 1.548 -0.93 +0.18"]}, "primitive_cell_Å": ["2.6951 -2.6951 0.0000", "-2.6951 0.0000 -2.6951", "2.6951 2.6951 0.0000"], "supercell_matrix": [[-3, 0, 3], [-3, 0, -3], [-3, -6, -3]], "nearest_image_Å": 16.2}, "run_times": ["r²SCAN relaxation in VASP, with core levels and a triplet's single point (214 atoms): 2,355 s on 16 vCPUs (Intel Xeon).", "r²SCAN relaxation of the perfect cell in VASP, with core levels (216 atoms): 794 s on 16 vCPUs (Intel Xeon).", "r²SCAN single point in VASP, and its Bader charges in critic2, 2 runs (214 to 216 atoms): 772 to 1,267 s each on 16 vCPUs (AMD EPYC, Intel Xeon).", "r²SCAN single points without a core hole and with each, in VASP, from a semilocal warm-up, 3 runs (214 to 216 atoms): 1,336 to 3,208 s each on 16 vCPUs (AMD EPYC).", "HSE06 single point without a core hole, in VASP, from a semilocal warm-up, 2 runs (214 to 216 atoms): 3,442 to 3,488 s each on 16 vCPUs (AMD EPYC).", "HSE06 single point with a core hole, in VASP, from a semilocal warm-up, 5 runs (214 to 216 atoms): 3,435 to 4,715 s each on 16 vCPUs (AMD EPYC, Intel Xeon).", "PBEsol single points without a core hole and with each, in VASP, from a semilocal warm-up, 3 runs (214 to 216 atoms): 1,178 to 1,457 s each on 16 vCPUs (AMD EPYC, Intel Xeon).", "PBEsol single point without a core hole, in VASP, from a semilocal warm-up (216 atoms): 475 s on 16 vCPUs (AMD EPYC)."]}